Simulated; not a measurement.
{"formula": "CdCr2O4", "space_group": "Fd-3m", "property": "the electronic permittivity and Born charges in a chosen functional, on the same structure", "method": {"name": "the electrons' response, starting from the crystal as relaxed in r²SCAN+U (U = 1 eV on Cr)", "program": "our DFT code", "settings": {"functional": "hse06"}, "run_in": "HSE06", "as_run": ["Our DFT code calculated the response to a field by perturbation theory in HSE06, on the structure from r²SCAN+U, in its magnetic order."], "by_quantity": ["birefringence: HSE06, on the structure from r²SCAN+U, of the electrons alone, at long wavelengths; in size", "electronic permittivity: HSE06, on the structure from r²SCAN+U", "refractive index: HSE06, on the structure from r²SCAN+U, of the electrons alone, at long wavelengths"], "in_general": "Perturbation theory in the chosen functional, with no U, gives the electrons' response to a uniform field, with local fields and exchange and correlation. The structure and magnetic order stay the ground state's, so a difference between functionals is the electrons' alone. Against about 20 crystals' measurements, the mean permittivity in PBEsol was typically 10% high, in r²SCAN 4% high and in HSE06 2% off, more at narrow gaps. Our DFT code, or in a repeat VASP, gives the permittivity and the Born charges, and our own scripts impose the crystal's symmetry and the charges' sum rule, and take square roots for the indices."}, "values": {"electronic_permittivity_in_HSE06": 4.46, "refractive_index_in_HSE06": 2.113, "birefringence_in_HSE06": 0}, "structure": {"origin_choice": 2, "cell": {"a": 8.624}, "sites": [["Cd", "8a", 0.125, 0.125, 0.125], ["Cr", "16d", 0.5, 0.5, 0.5], ["O", "32e", 0.2685, 0.2685, 0.2685]], "relaxed_in": "r²SCAN+U (U = 1 eV on Cr)", "starting_structure": "a measured one from the Crystallography Open Database"}, "notes_on_the_results": {"notes": ["Our DFT code calculated the response to a field by perturbation theory in HSE06, on the structure from r²SCAN+U, in its magnetic order.", "Electronic permittivity ε∞, with the ions held: 4.46. Well below the gap and above the vibrations, the mean gives a refractive index of 2.113.", "Born charges in e, as means over directions: Cd +2.39, Cr +3.12 (principal values +2.42, +2.42 and +4.52), O −2.16."]}, "run_times": {"this_calculation": ["Our DFT code, HSE06 single point (14 atoms, 3×3×3 k-mesh, spin-polarised): 46 s on 16 vCPUs (Intel Xeon).", "Our DFT code, HSE06 DFPT permittivity and Born charges with their ground state (14 atoms, 3×3×3 k-mesh, spin-polarised): 51 s on 16 vCPUs (AMD EPYC).", "Together these used 26 vCPU-minutes."]}}